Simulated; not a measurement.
{"formula": "Sr4Hf3TiO12", "space_group": "P-1", "property": "Seebeck coefficient against doping and temperature", "of": {"carriers": "holes"}, "method": {"name": "Boltzmann equation at a constant relaxation time, on r²SCAN's bands with spin–orbit coupling", "program": "The DFT code and BoltzTraP2 26.3.1", "known_error": "In our only tests with gaps over 1 eV in r²SCAN, on three oxides and TiCoSb, whose gaps reach 2.2 eV, it fell short of all 14 measured coefficients, typically by a third. Our checks add no k-points between the lines that a note describes, so a value can occasionally be off by several times what they show, above all where many bands cross near an edge, as in a supercell."}, "notes": ["Each mass is that of one parabolic band with as many holes and the same conductivity or Seebeck coefficient.", "The values without an axis are for grains of all orientations side by side. In so low a symmetry the axes are the conductivity's principal ones, which are found anew at each doping and temperature.", "While one sign of carrier conducts, the coefficient depends on how the relaxation time changes with energy, and not on its length. The second set of values has scattering in proportion to the density of states, which in doped crystals missed measurements by more, nearly always falling short, and sometimes had the wrong sign.", "Doping only moves the Fermi level in the static crystal's bands, which is crude at 10²¹ per cm³. Phonon drag and polarons are left out, and whether the crystal can be so doped or so heated isn't calculated.", "The remaining notes are on the crystal's structure and ground state.", "In a wide-gap oxide of Ti, V, Nb, Ta, Mo or W, the gap in r²SCAN is typically 0 to 15% below the measured edge of absorption, by our tests."], "caution": "Some of these results are doubtful; see the notes after them.", "values": {"net_doping_per_cm3": [1e+18, 1e+19, 1e+20, 1e+21], "seebeck_coefficient_microvolt_per_K": {"300 K": [738, 540, 345, 169], "600 K": [831, 633, 435, 242], "900 K": [877, 678, 480, 284]}, "seebeck_coefficient_with_scattering_by_density_of_states_microvolt_per_K": {"300 K": [656, 458, 263, 104], "600 K": [768, 570, 372, 187], "900 K": [830, 631, 433, 241]}, "seebeck_coefficient_by_axis_microvolt_per_K": {"best conducting": {"300 K": [719, 520, 325, 149], "600 K": [814, 615, 417, 226], "900 K": [872, 673, 475, 283]}, "second": {"300 K": [720, 522, 327, 159], "600 K": [828, 629, 432, 242], "900 K": [874, 676, 478, 280]}, "third": {"300 K": [825, 626, 425, 214], "600 K": [860, 662, 463, 261], "900 K": [886, 688, 489, 290]}}, "conductivity_over_relaxation_time_1e18_per_ohm_m_s": {"300 K": [0.0094, 0.094, 0.93, 8.6], "600 K": [0.0075, 0.075, 0.75, 7.2], "900 K": [0.0063, 0.063, 0.63, 6.2]}, "conductivity_over_relaxation_time_by_axis_1e18_per_ohm_m_s": {"best conducting": {"300 K": [0.013, 0.13, 1.2, 11], "600 K": [0.0086, 0.086, 0.85, 7.9], "900 K": [0.0068, 0.068, 0.68, 6.5]}, "second": {"300 K": [0.011, 0.11, 1.0, 8.7], "600 K": [0.0077, 0.077, 0.77, 7.3], "900 K": [0.0065, 0.065, 0.64, 6.2]}, "third": {"300 K": [0.005, 0.051, 0.52, 6.5], "600 K": [0.0063, 0.063, 0.63, 6.4], "900 K": [0.0058, 0.058, 0.58, 5.7]}}, "fermi_level_below_the_valence_band_top_eV": {"300 K": [-0.15, -0.1, -0.03, 0.04], "600 K": [-0.38, -0.26, -0.14, -0.01], "900 K": [-0.62, -0.44, -0.26, -0.07]}, "conductivity_mass_in_electron_masses": {"300 K": [3.0, 3.0, 3.0, 3.3], "600 K": [3.7, 3.7, 3.8, 3.9], "900 K": [4.4, 4.4, 4.5, 4.6]}, "seebeck_mass_in_electron_masses": {"300 K": [6.6, 6.7, 6.7, 7.3], "600 K": [6.8, 6.8, 6.8, 6.8], "900 K": [6.5, 6.5, 6.5, 6.4]}, "highest_power_factor_over_relaxation_time_1e10_W_per_m_K2_s": {"300 K": 24, "600 K": 42, "900 K": 50}, "doping_at_that_power_factor_per_cm3": {"300 K": 1e+21, "600 K": 1e+21, "900 K": 1e+21}, "seebeck_coefficient_at_that_power_factor_microvolt_per_K": {"300 K": 169, "600 K": 242, "900 K": 284}, "gap_of_these_bands_eV": 3.18}, "structure": {"cell": {"a": 5.714, "b": 5.716, "c": 8.1, "alpha": 90.03, "beta": 90.09, "gamma": 89.94}, "sites": [["Sr", "2i", 0.0183, 0.5019, 0.7429], ["Sr", "2i", 0.4837, 1.0018, 0.2575], ["Hf", "1a", 0, 0, 0], ["Hf", "1b", 0, 0, 0.5], ["Hf", "1e", 0.5, 0.5, 0], ["Ti", "1h", 0.5, 0.5, 0.5], ["O", "2i", 0.0123, 0.9411, 0.251], ["O", "2i", 0.2053, 0.2952, 0.0282], ["O", "2i", 0.2434, 0.2693, 0.4732], ["O", "2i", 0.2693, 0.7561, 0.529], ["O", "2i", 0.2952, 0.7946, 0.9691], ["O", "2i", 0.5064, 0.5541, 0.2579]], "relaxed_in": "r²SCAN", "starting_structure": "a calculated one from the Materials Project"}, "ground_state": {"method": "r²SCAN", "program": "dft", "energy_above_hull_meV_per_atom": 12, "magnetic_order": "none"}, "notes_on_the_results": {"notes": ["The bands have a gap of 3.18 eV, against a gap of 3.19 eV without spin–orbit coupling.", "Within 0.3 eV of their top, the valence bands have maxima at the zone-boundary point k = (0, 0, 0.5) (one valley), at Γ (one valley, 0.01 eV lower), at the zone-boundary point k = (0.5, 0.5, 0) (one valley, 0.03 eV lower), at the zone-boundary point k = (0.5, 0.5, 0) (one valley, 0.06 eV lower) and further off at other points. Here k is in the reciprocal axes of the conventional cell. Valleys with a barrier of under 15 meV between them count as one. Where two bands cross, the interpolation can make the crossing look like a valley.", "The sums count the calculated bands' states within 1.2 eV of the band edges, with BoltzTraP2's limit on the Fermi function's argument (fd._FD_XMAX) set to 60. For the second set, our script finds the mean squared velocity at each energy in bins of 0.005 meV, on up to eight randomly shifted k-meshes.", "BoltzTraP2 interpolated the bands from 1,178 k-points that symmetry leaves distinct, and misses further points near the edges by about 1 meV. The crystal's lattice planes lie up to 8.1 Å apart, so each k-point near a band edge was put on a line of 12 across the zone, at right angles to those planes. As a check, the sums were repeated with lines of half as many, and with a Fourier series that is smoother from one line to the next, each time with other random shifts. That changes the given tables of Seebeck coefficients and conductivities by 2% or less, with a coefficient's size taken as at least 86 μV/K and at most 500.", "The highest power factor is sought among the dopings of 10¹⁷ to 10²¹ per cm³ that give the coefficient the carriers' own sign, and leave the Fermi level within 0.5 eV of the gap. At 300, 600 and 900 K it is still rising at one of those limits."]}, "run_times": {"this_property": ["r²SCAN+SOC single point with band energies, 4 runs (20 atoms, 36 k-points): from 94 s (bands at 76 k-points) to 3.2 min (bands at 144 k-points) on 16 vCPUs, summing to 9.7 min.", "r²SCAN+SOC single point with band energies, 4 runs (20 atoms, 36 k-points): from 2.1 min to 3.8 min (both of those: bands at 167 k-points) on 16 vCPUs (Intel Xeon), summing to 11 min.", "BoltzTraP2, band interpolation and Boltzmann transport, 3 runs (20 atoms, 18 bands): from 26 s (1,178 irreducible k-points) to 49 s (695 irreducible k-points) on 4 vCPUs (AMD EPYC), summing to 2.0 min.", "BoltzTraP2, band interpolation and search for valleys (20 atoms, 18 bands, 515 irreducible k-points): 7 s on 4 vCPUs (AMD EPYC).", "Together these used 5.7 vCPU-hours."]}}